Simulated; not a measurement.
{"formula": "K3CeY3Se8", "space_group": "R-3m", "property": "band gap", "method": {"name": "HSE06, without phonons or spin–orbit coupling, but for the values that name the coupling", "program": "dft", "known_error": "In our three tests on gaps that end in an empty f level, HSE06 without spin–orbit coupling lay 0 to 1.1 eV above the measured optical gap."}, "notes": ["The change that spin–orbit coupling makes to the gap is from HSE06 made self-consistent with it.", "Coordinates of k are in the reciprocal axes of the conventional cell.", "The remaining notes are on the crystal's structure and ground state.", "r²SCAN leaves the 4f electron of trivalent Ce at the Fermi level, which can make an insulator a metal. A partly filled 4f shell has several states in r²SCAN, and a calculation can end in one that is up to 0.1 eV per atom above the lowest."], "caution": "The crystal's structure or ground state is in some doubt; see the notes after the results.", "values": {"band_gap_eV": 2.01, "gap_type": "indirect", "valence_top_at": "Γ", "conduction_bottom_at": "zone-boundary point k = (0, 0, 1.5)", "least_direct_gap_eV": 2.08, "least_direct_gap_at": "zone-boundary point k = (0, 0, 1.5)", "band_gap_with_spin_orbit_eV": 1.8, "conduction_bottom_with_spin_orbit_at": "zone-boundary point k = (0, 0.5, 1)", "least_direct_gap_with_spin_orbit_eV": 1.89}, "structure": {"cell": {"a": 8.326, "c": 22.863}, "sites": [["K", "9d", 0.5, 0, 0.5], ["Ce", "3a", 0, 0, 0], ["Y", "9e", 0.5, 0, 0], ["Se", "6c", 0, 0, 0.2643], ["Se", "18h", 0.1665, 0.8335, 0.0683]], "relaxed_in": "r²SCAN+rVV10", "starting_structure": "a calculated one from the Alexandria database"}, "ground_state": {"method": "r²SCAN+rVV10", "program": "dft", "energy_above_hull_meV_per_atom": 33, "band_gap_eV": 1.11, "magnetic_order": "none"}, "notes_on_the_results": {"notes": ["The remaining notes are on the crystal's structure and ground state.", "Its Ce comes out tetravalent, with no moment, which is doubtful in a compound without N, O, F or Cl: in our tests Ce was trivalent in all 30 such compounds that had a gap and a measured structure, though most of their formulas ask for that. So the real crystal, if it exists, may have moments on Ce, and then a narrower gap or none, whatever the method's usual error."]}, "run_times": {"this_property": ["HSE06 single point with band energies, 2 runs (15 atoms, bands at 2 k-points): 73 s (16 k-points) and 5.4 min (50 k-points) on 16 vCPUs (Intel Xeon).", "r²SCAN+SOC single point with band energies (15 atoms, 16 k-points, with a search for the band edges over many further k-points): 22 s on 16 vCPUs (Intel Xeon).", "HSE06+SOC single point with band energies (15 atoms, 16 k-points, bands at 1 k-point): 8.0 min on 32 vCPUs (Intel Xeon).", "r²SCAN single point, 2 runs (15 atoms): 8 s (25 k-points) and 21 s (108 k-points) on 4 vCPUs (Intel Xeon).", "r²SCAN single point with band energies (15 atoms, 25 k-points, bands at 36 k-points): 5 s on 16 vCPUs (AMD EPYC).", "r²SCAN single point with band energies (15 atoms, 25 k-points, bands at 17 k-points): 22 s on 4 vCPUs (Intel Xeon).", "Together these used 6.2 vCPU-hours."]}}